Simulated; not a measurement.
{"material": "amorphous Ti₆₅Al₃₅ oxide", "family": "optical oxide films and glasses", "design": {"base": "Ti", "second": "Al", "second_percent": 35, "third": null, "third_percent": 0, "fourth": null, "fourth_percent": 0}, "nominal_atomic_percent": {"Al": 12.39, "O": 64.6, "Ti": 23.01}, "method": "One cell of this glass, which learned potentials quenched from the melt and DFT then relaxed. One cell's values scatter about the glass's. Springs kept the hot anions from pairing. So fast a quench leaves more disorder than a real glass has, and the composition may really crystallise or unmix. VASP then calculated the cells in r²SCAN+rVV10 at one k-point, without spin. A cell counts as relaxed if no force is over 0.15 eV/Å. A learned potential proposes how the ions follow a strain or a field, and directions in which it slides are pinned. That can leave one cell's modulus a fifth too high. The moduli are Voigt's averages, an upper bound. Neighbours are counted within 1.32 times the cation's usual distance to its three nearest anions, and their means are over the cations. The mean bond length averages each kind of bond's median. The formation energy is from the elements' crystals and molecules, whose runs had their own cutoff and k-meshes, with no correction. The electrons' responses are plain r²SCAN's. The spectrum is of independent electrons on a finer mesh, with the empty bands raised by HSE06's shift. Tauc's line is fitted where α is 30,000 to 200,000 per cm, and no gap is given where it ends well below the cells' lowest transitions. The index is at 633 nm, from ε∞ in a finite field, with that spectrum's dispersion.", "check_against_measurements": {"summary": "Against measurements on dense films and bulk glasses of oxides and oxynitrides, this method's mean error, and its root-mean-square error in a change, were: density 1% low and 5% (45 cases); Young's modulus 18% low and 21% (29 cases); index 1% high and 3% (34 cases); dielectric constant κ 3% low and 37% (76 cases); Tauc gap 13% low and 23% (31 cases, and 1 with no value). Over amorphous materials of all sorts, they were 1% high and 2% for 50 bond lengths, and 1% high and 13% for 53 coordination numbers. No formation energy or thermal conductivity was compared.", "properties": {"density": {"bar": "met", "least_change_taken_as_resolved": "12%"}, "Young's modulus": {"bar": "missed, with an error in a change of 21% (23% among films), against a bar of 11% and 64% for predicting no change", "least_change_taken_as_resolved": "26%"}, "refractive index": {"bar": "missed, with an error in a change of 4.1% among films, against a bar of 3.5% and 19% for predicting no change", "least_change_taken_as_resolved": "7%"}, "dielectric constant κ": {"bar": "missed, with an error in a change of 37% (45% among films), against a bar of 15% and 90% for predicting no change", "least_change_taken_as_resolved": "57%"}, "Tauc gap": {"bar": "missed, with an error in a change of 23%, against a bar of 9% and 39% for predicting no change", "least_change_taken_as_resolved": "26%"}, "mean bond length": {"bar": "missed, with an error in a change of 2.7% among films, against a bar of 2% and 22% for predicting no change", "least_change_taken_as_resolved": "4%"}, "mean coordination number": {"bar": "missed, with an error in a change of 13% (15% among films), against a bar of 10% and 69% for predicting no change", "least_change_taken_as_resolved": "17%"}}}, "atoms_in_the_cell": {"Al": 12, "O": 64, "Ti": 23}, "density_g_per_cm3": 3.686, "youngs_modulus_gpa": 124.392, "mean_coordination": 5.2, "mean_bond_length_angstrom": 1.892, "formation_energy_ev_per_atom": -3.258, "static_dielectric_constant": 22.253, "refractive_index": 2.178, "tauc_gap_ev": 4.214, "bulk_modulus_gpa": 101.426, "shear_modulus_gpa": 48.006, "electronic_dielectric_constant": 4.511, "hse06_gap_between_levels_at_gamma_ev": 4.141, "failures": [], "structure_from_the_learned_potential": {"cubic_cell_side_angstrom": 10.318, "positions_angstrom": {"Al": [[5.157, 2.519, 9.012], [1.178, 5.194, 8.674], [1.758, 3.856, 5.302], [10.17, 8.71, 4.957], [6.42, 4.646, 6.301], [5.261, 7.424, 6.78], [2.757, 3.173, 2.247], [5.268, 1.971, 2.048], [2.503, 8.825, 7.004], [2.307, 0.643, 0.9], [4.886, 2.453, 5.53], [7.671, 2.826, 0.88]], "O": [[2.586, 0.241, 7.17], [4.672, 3.743, 2.386], [1.238, 3.662, 9.422], [5.122, 0.768, 6.074], [1.901, 5.665, 4.847], [5.169, 0.755, 8.801], [9.176, 6.95, 4.918], [3.4, 2.591, 8.363], [8.845, 1.547, 0.434], [8.209, 5.135, 3.072], [6.307, 3.509, 4.86], [3.537, 1.765, 1.466], [8.607, 9.098, 5.655], [6.569, 5.103, 1.179], [7.171, 7.213, 6.956], [10.0, 9.477, 10.217], [1.362, 1.146, 9.779], [6.518, 8.347, 3.36], [9.349, 2.513, 8.547], [1.151, 0.133, 2.193], [3.601, 7.725, 6.062], [5.122, 6.119, 2.804], [10.159, 5.238, 7.603], [6.544, 5.955, 4.875], [9.006, 4.024, 0.638], [1.105, 2.595, 1.63], [6.081, 2.42, 0.248], [5.051, 8.491, 8.218], [0.148, 0.289, 4.838], [7.467, 9.759, 10.116], [4.071, 9.121, 3.718], [5.616, 8.241, 0.902], [10.16, 0.264, 7.684], [0.476, 5.584, 2.351], [1.248, 8.3, 5.906], [1.997, 2.766, 3.875], [9.807, 7.733, 8.148], [8.744, 9.836, 2.413], [4.782, 1.61, 3.883], [1.346, 8.098, 0.971], [5.631, 3.172, 7.267], [8.668, 2.285, 5.911], [9.383, 2.213, 3.236], [4.69, 4.336, 9.498], [6.005, 0.291, 2.183], [7.319, 0.64, 4.506], [2.584, 5.52, 7.757], [6.976, 2.819, 2.534], [5.145, 5.67, 7.047], [7.986, 4.667, 7.004], [3.409, 9.646, 0.47], [8.781, 7.479, 1.475], [10.217, 4.197, 5.023], [0.602, 8.116, 3.484], [2.373, 8.304, 8.688], [1.113, 2.873, 6.739], [8.002, 6.143, 9.511], [0.841, 6.247, 9.993], [7.644, 0.317, 7.679], [3.744, 6.725, 0.376], [5.934, 8.822, 5.749], [3.534, 3.627, 5.819], [2.898, 7.117, 2.821], [2.764, 4.675, 1.283]], "Ti": [[1.868, 1.628, 8.009], [4.722, 7.853, 2.508], [7.174, 9.351, 1.541], [6.325, 4.781, 3.228], [0.136, 2.751, 0.113], [2.364, 7.336, 4.611], [9.816, 5.524, 3.924], [3.887, 4.38, 7.578], [8.306, 5.783, 0.945], [9.534, 3.509, 7.087], [9.015, 0.457, 6.344], [0.637, 1.436, 3.431], [8.857, 0.351, 9.326], [10.184, 8.861, 1.915], [5.851, 10.17, 7.516], [7.829, 2.247, 4.182], [4.614, 5.063, 0.818], [5.486, 10.188, 4.244], [0.687, 8.088, 9.445], [8.568, 6.38, 7.839], [1.818, 6.317, 1.418], [4.139, 8.374, 9.888], [7.358, 7.68, 5.02]]}}, "structure_relaxed_by_dft": {"cubic_cell_side_angstrom": 10.332, "positions_angstrom": {"Al": [[5.153, 2.528, 9.039], [1.193, 5.231, 8.688], [1.782, 3.845, 5.289], [10.171, 8.7, 4.991], [6.429, 4.663, 6.306], [5.252, 7.432, 6.801], [2.765, 3.163, 2.244], [5.29, 1.98, 2.048], [2.495, 8.821, 7.019], [2.261, 0.708, 0.898], [4.915, 2.461, 5.54], [7.689, 2.809, 0.88]], "O": [[2.569, 0.229, 7.146], [4.697, 3.754, 2.383], [1.273, 3.727, 9.493], [5.138, 0.773, 6.086], [1.924, 5.639, 4.876], [5.176, 0.76, 8.816], [9.164, 6.949, 4.964], [3.393, 2.584, 8.37], [8.838, 1.542, 0.361], [8.22, 5.146, 3.075], [6.333, 3.517, 4.874], [3.565, 1.764, 1.465], [8.602, 9.11, 5.667], [6.583, 5.107, 1.168], [7.163, 7.225, 6.976], [10.032, 9.491, 10.271], [1.355, 1.16, 9.745], [6.536, 8.367, 3.376], [9.466, 2.608, 8.526], [1.146, 0.096, 2.203], [3.598, 7.742, 6.06], [5.14, 6.131, 2.778], [10.203, 5.289, 7.594], [6.532, 5.964, 4.875], [9.025, 4.004, 0.658], [1.151, 2.5, 1.59], [6.091, 2.431, 0.25], [5.027, 8.504, 8.235], [0.133, 0.257, 4.838], [7.483, 9.695, 10.135], [4.095, 9.196, 3.693], [5.567, 8.289, 0.932], [10.15, 0.25, 7.702], [0.482, 5.573, 2.36], [1.23, 8.279, 5.942], [1.991, 2.762, 3.86], [9.798, 7.778, 8.186], [8.753, 9.839, 2.415], [4.824, 1.63, 3.892], [1.339, 8.099, 1.002], [5.64, 3.187, 7.286], [8.702, 2.286, 5.911], [9.411, 2.211, 3.217], [4.677, 4.341, 9.515], [6.039, 0.309, 2.187], [7.35, 0.65, 4.52], [2.605, 5.535, 7.775], [6.999, 2.83, 2.535], [5.144, 5.674, 7.047], [8.012, 4.701, 6.98], [3.338, 9.695, 0.433], [8.809, 7.46, 1.481], [10.233, 4.216, 5.012], [0.577, 8.077, 3.519], [2.358, 8.306, 8.699], [1.141, 2.902, 6.727], [8.037, 6.119, 9.513], [0.84, 6.269, 10.016], [7.643, 0.316, 7.692], [3.726, 6.739, 0.377], [5.927, 8.83, 5.762], [3.553, 3.62, 5.816], [2.897, 7.136, 2.855], [2.774, 4.686, 1.319]], "Ti": [[1.86, 1.621, 7.983], [4.707, 7.877, 2.534], [7.177, 9.355, 1.576], [6.331, 4.796, 3.23], [0.145, 2.761, 0.067], [2.345, 7.316, 4.642], [9.82, 5.552, 3.92], [3.886, 4.373, 7.585], [8.326, 5.769, 0.942], [9.573, 3.569, 7.043], [9.015, 0.464, 6.351], [0.638, 1.409, 3.43], [8.852, 0.28, 9.343], [10.203, 8.85, 1.938], [5.846, 10.178, 7.532], [7.861, 2.257, 4.179], [4.618, 5.077, 0.827], [5.51, 10.224, 4.268], [0.683, 8.106, 9.476], [8.591, 6.402, 7.844], [1.823, 6.323, 1.431], [4.115, 8.416, 9.922], [7.363, 7.694, 5.048]]}}, "run_times": ["melt and quench on the learned potential PET-MAD-S 1.6, 6 runs (96 to 99 atoms): 3,731 to 5,355 s each on 4 vCPUs (AMD EPYC, Intel Xeon).", "r²SCAN+rVV10 relaxation in VASP, 6 runs (96 to 99 atoms): 1,215 to 3,074 s each on 16 vCPUs (AMD EPYC, Intel Xeon).", "r²SCAN response to a field in VASP, 4 runs (96 to 99 atoms): 789 to 1,846 s each on 16 vCPUs (AMD EPYC, Intel Xeon).", "r²SCAN+rVV10 force constants in VASP, 4 runs (96 to 99 atoms): 578 to 1,416 s each on 16 vCPUs (AMD EPYC, Intel Xeon).", "r²SCAN+rVV10 elastic constants in VASP, 6 runs (96 to 99 atoms): 891 to 3,131 s each on 16 vCPUs (AMD EPYC, Intel Xeon).", "HSE06 levels in VASP, 4 runs (96 to 99 atoms): 125 to 203 s each on 16 vCPUs (AMD EPYC, Intel Xeon).", "r²SCAN optical spectrum in VASP, 4 runs (96 to 99 atoms): 423 to 559 s each on 16 vCPUs (AMD EPYC, Intel Xeon)."]}